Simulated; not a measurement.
{"step": "Co(tmeda)Cl2* → CoCl2* + tmeda*", "covered_by": "Co*, 32 in the cell, or 20.5 a nm²", "abbreviations": {"tmeda": "tetramethylethylenediamine, C6H16N2"}, "face": "CoSi(100)", "about": "Part of a network of reactions for the thermal atomic layer deposition of CoSi on itself. The slab was cut from the crystal at rev-vdW-DF2's lattice (a = 4.419 Å), and is 7.5 Å thick, with its lowest 50% of atoms held and Co and Si outermost. In rev-vdW-DF2 it had the lowest surface energy, by only 1 to 3%, of 29 endings of 6 low-index faces that aren't polar, each in its smallest cell, at chemical potentials midway between those of the film's equilibria with its two neighbouring solids. In rev-vdW-DF2's tests of this slab with Cl, CO and an adatom, a finer k-mesh than the energies' moved an energy of adsorption by up to 0.008 eV (0.5%), a wider cell (where the site was the same) by 0.005 eV (0.3%), and more held layers by 0.01 eV (0.7%), where the percentages are of those energies' mean size. The clean slab has no moment in rev-vdW-DF2, but r²SCAN+rVV10 has a magnetic state that is 20 meV an atom lower, which isn't used.", "method": "Plane-wave PAW DFT in our DFT code. rev-vdW-DF2 made the structures and vibrations, from starts that learned potentials proposed, and r²SCAN+rVV10, optB88-vdW and RPBE are single points on those structures. optB88-vdW is close kin to rev-vdW-DF2, so their agreement shows little. RPBE has no dispersion, so it binds large fragments too weakly, to the slab and to each other. A star marks what is adsorbed. Energies are electronic, with no zero-point energy unless they say so. PET-MAD ran with D3 dispersion. The slab is Co64Si64, with its lowest 64 atoms held, in a cell of 1.56 nm² by 30 Å, with a dipole correction. Its k-mesh is 2×2 shifted for structures and 2×2 shifted for energies, which are extrapolated from a Gaussian smearing of 0.2 eV. Each energy had a search for lower electronic states. rev-vdW-DF2's also tested for a magnet, and the other methods have spin only where it found one. In a bond or a structure the slab's atoms are marked (s) and the layer's (l), and z is from the slab's highest atom under the layer alone. Atoms count as bonded within 1.22 times the sum of their covalent radii plus 0.1 Å, and hollows of different stacking aren't told apart. Wavenumbers are with the slab held still, so by the reduced mass the stretch of a bond to one of its atoms is too low, by up to about half where that atom is much the lighter. The layer is held still too, so the stretch of a heavy atom's bond to one of its light atoms can be several times too low. The layer serves as the surface. Its atoms stay near their places in the lowest arrangement found in which all touch the slab, and none of the slab's moves by over about 1.8 Å. Each energy is taken against that layer alone. Whatever the equation names is added to the whole layer. Whether such a layer would form, or last at a process's temperature, isn't tested here. Each reactant and product is at its lowest found, in a cell of its own with the whole layer.", "the_layer_alone_in_rev-vdW-DF2": {"copies_by_their_bonds": {"Co to 1 Co and 1 Si": 16, "Co to 2 Co and 3 Si": 8, "Co to 3 Co and 2 Si": 8}, "contacts_of_bonding_length_between_copies": {"Co–Co": 96}}, "search": "The learned potential PET-MAD began 64 scans, and refined the lowest. DFT tried 4 of its lowest paths, and a lower one may exist. Moves between sites are taken to be faster than the step.", "known_errors": ["Against 15 barriers of small molecules on Ru, Rh, Ir and NiAl, derived from measurements (three are those of functionals that match molecular beams, one of them RPBE), the mean absolute error was 0.41 eV (46% of the mean size) in rev-vdW-DF2, 0.50 (55%) in r²SCAN+rVV10, 0.35 (39%) in optB88-vdW and 0.16 (18%) in RPBE. On average rev-vdW-DF2 put the 7 from the gas 0.56 eV (77%) too low, the 5 splittings on the surface 0.29 eV (31%) too low and the 3 recombinations 0.28 eV (22%) too high. In rev-vdW-DF2, 29 differences between them of over 0.2 eV (0.87 on average) were 58% off, and 86% had the right sign. So rev-vdW-DF2 missed our pass mark (0.2 eV and 25%, with differences under 50% off and 85% right in sign). RPBE met it. Trends between faces are barely tested. No measured case had a halogen, a precursor or a large ligand, or was on Mo or a silicide.", "In all 26 whole reactions that were checked against tabulated enthalpies (of metal halides, carbonyls and RuO₄), all four methods put the way from the gaseous precursor to the film too far uphill, by a mean 1.6 to 1.9 eV a molecule (47% to 57% of the mean size). Their spread doesn't show this error, and how it's shared among the steps is unknown.", "That check is of clean faces. Among spectators only two values were checked, water's binding among O on Ru and CO's barrier to burning among O on Rh (with 0.44 of a layer, against the measured 0.5), and the mean absolute error was 0.18 eV (20% of the mean size) in rev-vdW-DF2, 0.33 (37%) in r²SCAN+rVV10, 0.18 (21%) in optB88-vdW and 0.27 (30%) in RPBE. These are too few for a pass.", "A lower arrangement may exist. A fragment that is no step's reactant has seldom had such a start.", "Of 161 random states and tops on covered faces, a search twice as long from another seed found one lower by over 0.1 eV for 29 (18%), by 1.12 eV at most, and only a higher one for 25. It found one for 1 of the 2 that had none.", "In 14 random cases with no spin in the narrower cells, VASP's r²SCAN+rVV10 gave the saddles' heights over their two ends within 0.008 eV of this program's on average (1.0% of their mean size), and 0.04 eV at worst."], "outcome": "On the lowest proposed path DFT couldn't converge this step's saddle, so the barrier is only an estimate, which may be too high or too low. The top is no stationary point: DFT relaxed it with its reacting coordinates held where PET-MAD's path was highest, and with springs on any other bond within the adsorbate that was about to part. ", "in_rev-vdW-DF2": {"apart": {"Co(tmeda)Cl2*": "Co to 2 Co; Cl to 2 Co (×2)"}, "at_the_top": {"bonds_to_the_slab_Å": {"Co1–Co(l)": [2.31, 2.33, 2.58, 2.58, 2.66], "Cl26–Co(l)": [2.27, 2.29], "Cl27–Co(l)": [2.29, 2.37]}, "own_bonds_Å": {"C2–N6": 1.47, "N6–C7": 1.46, "N6–C11": 1.47, "C11–C14": 1.52, "C14–N17": 1.46, "N17–C18": 1.46, "N17–C22": 1.46, "Co1–Cl26": 2.52, "Co1–Cl27": 2.39}, "bader_charge_e": -0.6, "bader_charges_e": {"Co1": 0.42, "C2": 0.3, "N6": -0.94, "C7": 0.31, "C11": 0.33, "C14": 0.35, "N17": -0.94, "C18": 0.33, "C22": 0.33, "Cl26": -0.53, "Cl27": -0.54}, "work_function_eV": {"the_layer_alone": 5.01, "with_it": 4.28}, "moment_of_the_cell_μB": {"the_layer_alone": 54.99, "with_it": 55.98}, "structure_Å": "Co1 0.00 0.00 3.35; C2 -2.02 2.24 5.35; H3 -1.01 2.62 5.58; H4 -2.74 2.68 6.06; H5 -2.28 2.58 4.33; N6 -2.05 0.77 5.39; C7 -3.39 0.31 5.04; H8 -3.69 0.76 4.07; H9 -4.15 0.63 5.79; H10 -3.42 -0.78 4.93; C11 -1.76 0.28 6.74; H12 -2.04 -0.79 6.77; H13 -2.43 0.80 7.46; C14 -0.32 0.44 7.23; H15 -0.33 0.43 8.34; H16 0.07 1.43 6.93; N17 0.60 -0.57 6.72; C18 0.31 -1.89 7.27; H19 -0.68 -2.25 6.96; H20 1.05 -2.61 6.90; H21 0.35 -1.89 8.38; C22 1.98 -0.21 7.02; H23 2.17 -0.18 8.11; H24 2.66 -0.95 6.57; H25 2.21 0.78 6.60; Cl26 0.21 -2.41 4.05; Cl27 1.39 1.77 4.16; Co(l) 2.13 0.87 2.19; Co(l) 0.80 -0.86 1.34; Co(l) -1.05 -2.14 2.17; Co(l) -0.19 1.47 1.23; Co(l) -1.93 0.12 2.07; Co(l) 1.36 -3.17 2.23; Co(l) 1.27 3.18 2.26"}}, "notes": ["On the clean face's lowest proposed path DFT found no saddle, as it only rises towards the products, so there is no top to compare.", "Co(tmeda)Cl2* is bound differently on the clean face (Co to 2 Co and 2 Si; N to 1 Co; Cl to 1 Co (×2)), so the two faces' values are of unlike states.", "Where a top lies below the reactants or the products, the barrier is only the rise to the higher of those."], "doubts": ["Some of these results are doubtful; see the notes after them."], "notes_on_the_results": {"doubts": ["Co(tmeda)Cl2* has a moment, but r²SCAN+rVV10 would make the whole slab a magnet. So that method ran without spin, and its energy includes rev-vdW-DF2's change with spin, of -6.86 eV.", "Co(tmeda)Cl2* has a moment in RPBE that differs from rev-vdW-DF2's by over 2 μB, so that energy may include the slab's own magnetism.", "In rev-vdW-DF2 3 of 4 starts of Co(tmeda)Cl2* didn't stay as they were. The lowest of those became Co(tmeda)* + 2 Cl*, 0.79 eV below the given state, which may be short-lived.", "On PET-MAD 21 of 112 starts of Co(tmeda)Cl2* broke up, so it may split as it lands. Its state is only the lowest that stayed whole.", "Co(tmeda)Cl2* on the clean face has a moment, but r²SCAN+rVV10 would make the whole slab a magnet. So that method ran without spin, and its energy includes rev-vdW-DF2's change with spin, of -0.00 eV.", "The top has a moment, but r²SCAN+rVV10 would make the whole slab a magnet. So that method ran without spin, and its energy includes rev-vdW-DF2's change with spin, of -6.66 eV.", "The top has a moment in RPBE that differs from rev-vdW-DF2's by over 2 μB, so that energy may include the slab's own magnetism.", "The layer alone has a moment, but r²SCAN+rVV10 would make the whole slab a magnet. So that method ran without spin, and its energy includes rev-vdW-DF2's change with spin, of -6.51 eV."]}, "run_times": ["a search for a fragment's layers with the learned potential PET-MAD (165 atoms): 9,446 s on 16 vCPUs (AMD EPYC).", "anneals by molecular dynamics, and relaxations with a learned potential, and not DFT (160 atoms): 124 s on one shared H100.", "relaxations with a learned potential, and not DFT (160 atoms): 2 s on one shared H100.", "rev-vdW-DF2 relaxation of a slab in our DFT code, 4 runs (160 atoms): 483 to 549 s each on 16 vCPUs (AMD EPYC).", "rev-vdW-DF2 single point on a slab in our DFT code, with a search for lower electronic states, 6 runs (160 to 187 atoms): 88 to 1,213 s each on 16 vCPUs (AMD EPYC, Intel Xeon).", "a search for a fragment's poses with the learned potential PET-MAD (187 atoms): 3,468 s on 16 vCPUs (AMD EPYC).", "a search for a step's saddles with the learned potential PET-MAD (187 atoms): 7,926 s on 16 vCPUs (AMD EPYC).", "rev-vdW-DF2 search for a saddle and its ends in our DFT code, with the learned potential PET-MAD choosing the steps (187 atoms): 13,031 s on 16 vCPUs (AMD EPYC).", "r²SCAN+rVV10 single point on a slab in our DFT code, with a search for lower electronic states, 2 runs (160 to 187 atoms): 490 to 1,133 s each on 16 vCPUs (AMD EPYC, Intel Xeon).", "optB88-vdW single point on a slab in our DFT code, with a search for lower electronic states, 2 runs (160 to 187 atoms): 1,633 to 2,169 s each on 16 vCPUs (AMD EPYC).", "RPBE single point on a slab in our DFT code, with a search for lower electronic states, 2 runs (160 to 187 atoms): 1,068 to 1,733 s each on 16 vCPUs (AMD EPYC).", "rev-vdW-DF2 force constants of an adsorbate by finite differences in our DFT code, 5 runs (187 atoms): 2,406 to 5,035 s each on 16 vCPUs (AMD EPYC, Intel Xeon)."]}